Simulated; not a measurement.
{"formula": "MoCr4Ga", "space_group": "F-43m", "property": "optical response and colour of a metal", "method": {"name": "r²SCAN", "program": "dft", "known_error": "In our tests on 21 metals, its reflectance near 633 nm missed the measured one by 4 percentage points in the median, but by 19 to 28 in copper, TiN and AuAl₂, and in an earlier test by 38 in VN."}, "notes": ["The spectrum is that of independent particles, without local fields or spin–orbit coupling. The free electrons' damping isn't calculated, but taken as 0.1 eV. The transitions between bands are smeared by 0.1 eV, and their lifetimes, which would smooth peaks and dips, are left out.", "A reflectance is a flat surface's at normal incidence, and the colour is that of its mirror reflection in daylight. They and ε are means over polarisations. The film is free-standing and has that mean ε, and the sunlight is AM1.5G. The sphere is far smaller than the wavelength, and a value for a range is a mean over photon energy. The dip is the lowest clear local minimum from 390 to 750 nm, and its place is only rough.", "The lowest plasmon is taken as the first energy at which ε₁ rises through zero with an ε₂ under 2, or under 5 if that zero is sharp. The strongest peak of energy loss can lie far higher. Over 8 eV ε₁ often grazes zero, so the plasmon can be many eV wide, and another zero could have counted. Its energy hasn't been tested against measurement.", "The remaining notes are on the crystal's structure and ground state.", "r²SCAN puts the magnetic metals Cr, Fe and Co too low in energy beside many of their compounds, so one that has been made can seem unstable, most of all where that element is among its competing phases."], "values": {"unscreened_plasma_energy_of_free_electrons_eV": 4.62, "lowest_plasmon_eV": 21.21, "interband_onset_eV": null, "reflectance_percent": {"450 nm": 62, "550 nm": 64, "633 nm": 60, "650 nm": 62}, "permittivity_at_633_nm": {"ε1": 2.6, "ε2": 32}, "dip_in_reflectance": {"wavelength_nm": 610, "reflectance_percent": 58}, "interband_ε2": {"0.5 eV": 36, "0.75 eV": 18, "1 eV": 30, "1.25 eV": 51, "1.5 eV": 62, "2 eV": 31, "3 eV": 26, "5 eV": 14}, "colour_CIELAB": {"L*": 83, "a*": -4, "b*": 0, "C*": 4}, "sunlight_absorbed_by_an_opaque_piece_percent": 37, "daylight_through_a_10_nm_film_percent": 10, "absorption_of_a_small_sphere_in_water_um2_per_um3": {"400 to 700 nm": 8.2, "700 to 1350 nm": 2.1}, "mean_interband_ε2_from_800_to_2500_nm": 38}, "structure": {"cell": {"a": 6.716}, "sites": [["Mo", "4a", 0, 0, 0], ["Cr", "16e", 0.6247, 0.6247, 0.6247], ["Ga", "4c", 0.25, 0.25, 0.25]], "relaxed_in": "r²SCAN", "starting_structure": "a calculated one from the Alexandria database"}, "ground_state": {"method": "r²SCAN", "program": "dft", "energy_above_hull_meV_per_atom": 293, "magnetic_order": "none"}, "notes_on_the_results": {"notes": ["The mean ε₁ first rises through zero at 0.70 eV, but with an ε₂ of 26 that is too damped to count as a plasmon. The lowest zero that is sharp, or has little loss, is the plasmon at 21.21 eV.", "Up to 8 eV, the mean ε₂ of the transitions between bands has local peaks of 63 at 1.5 eV, 43 at 2.3 eV and 6.9 at 7.4 eV. It is already over 1 at 0.3 eV, the lowest energy that is looked at, so no onset is given. A clear window, in which it stays under 1 just above the plasmon, is looked for only where the plasmon lies under 5 eV.", "Between 0.5 and 5 eV, a small sphere of it in water absorbs with its most prominent peak at 1.96 eV, where its cross-section for each volume is 6.4 μm² per μm³ and ε is 2.7 + 31i. By 5 eV that cross-section has risen further, to 34. The sphere's plasmon needs ε₁ near −3.5 and a small ε₂."]}, "run_times": {"this_property": ["r²SCAN single point with independent-particle optics (6 atoms, 9×9×9 k-mesh, 93 bands, k·p interpolation between the k-points): 50 s on 4 vCPUs (Intel Xeon)."]}}